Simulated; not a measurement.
{"formula": "ZnSe", "space_group": "F-43m", "property": "doping limits", "method": {"name": "r²SCAN supercells of the charged native defects, at one k-point, corrected for their size, and set against HSE06's band edges, with the energies of some that come near setting a limit from a larger supercell of 128 atoms", "program": "VASP 6.6.1, with our DFT code for the band edges and the permittivity, and pydefect 0.10.1 for the correction", "known_error": "Where two crystals' limits differed by 0.75 eV or more, the one with the lower value had reached the higher measured carrier density in 26 of 26 p-type pairs, mostly against three oxides, and 36 of 47 n-type ones, and in wide gaps the limits can be too hopeful by 0.7 eV or more."}, "notes": ["The limits are from vacancies of Zn and Se; interstitial Zn and Se; the antisites Se on Zn and Zn on Se. Net charges are in brackets, with any spin. With its electrons paired, each is taken at its usual charges, or, if it has none, at growing charges of both signs, up to one that is too great for it, and beyond 4 only as far as its ions' full charges lead. Unpaired electrons are tried where one of those states has a level for them. A listed state needn't be the defect's stable one anywhere in the gap, and at a high charge may include carriers that the host traps beside it. The supercell has 54 atoms, and its images lie 12.0 Å apart. There, at one mean-value k-point, away from Γ, VASP relaxed 30 defect structures with PBEsol, and then, with r²SCAN, each defect's best at each charge that it held. A relaxation stops, often at its first step in the second functional, once it is predicted to gain under 4 meV more in the first or 8 meV in the second, and that gain is counted. One that runs out of steps may have up to 50 meV left. The size correction (after Kumagai and Oba) uses a static permittivity of 9.5.", "A limit is the Fermi level at which the first of these native defects costs nothing, and says nothing of whether a dopant dissolves or is shallow.", "The remaining notes are on the crystal's structure and ground state.", "The gap in r²SCAN is typically 20 to 30% too narrow, by our tests."], "values": {"host_band_gap_eV": 2.42, "p_type_limit_above_valence_band_eV": -0.47, "n_type_limit_below_conduction_band_eV": -0.15, "growth_for_these_limits": "the best for each doping"}, "structure": {"cell": {"a": 5.666}, "sites": [["Zn", "4a", 0, 0, 0], ["Se", "4c", 0.25, 0.25, 0.25]], "relaxed_in": "r²SCAN", "starting_structure": "a measured one from the Crystallography Open Database"}, "ground_state": {"method": "r²SCAN", "program": "our DFT code", "energy_above_hull_meV_per_atom": 0, "magnetic_order": "none"}, "notes_on_the_results": {"notes": ["Aligned by the mean electrostatic potential, HSE06's valence-band top lies 0.33 eV below r²SCAN's, and its conduction-band bottom 0.22 eV above r²SCAN's, whose gap is 1.86 eV with the supercell's settings. The chemical potentials are bounded by the crystal's competing phases, calculated in our DFT code with r²SCAN at 0 K. Any lower form of its own formula is ignored.", "With r²SCAN, VASP also relaxed the defects that come within 0.2 eV of setting a limit in a larger supercell, of 128 atoms whose images lie 16.0 Å apart, and corrected them likewise. That changed their energies by +0.06 eV for Se on Zn (2+), −0.06 eV for interstitial Zn (2+), −0.02 eV for the Se vacancy (2+) and −0.01 eV for the Zn vacancy (2−). The results include those changes, while the structures and the other defects' energies are the first cell's. The first cell alone gave a p-type limit of −0.48 eV and an n-type limit of −0.15 eV. In our tests, doubling the cell once more moved such defects' pinning levels by 0.03 eV on average, either way, and by 0.16 at most.", "p-type limit: −0.47 eV, counted from the valence-band top into the gap, and so inside the band. Only with the Fermi level there would Se on Zn (2+) and interstitial Zn (2+) cost nothing. In a gap this wide, the error in that edge leaves it open whether p-type doping is hindered. This is in the growth that favours p-type doping most, with chemical potentials, counted from the elements at 0 K, of −1.69 eV for Zn and −0.02 eV for Se.", "In that growth, with the Fermi level at the valence-band top, the formation energies, in the order in which the donors would pin it, are 0.94 eV for Se on Zn (2+), 0.94 eV for interstitial Zn (2+), 1.22 eV for the Se vacancy (2+), 4.04 eV for Zn on Se (4+), 1.07 eV for Se on Zn (+, spin 1/2), 3.96 eV for Zn on Se (3+, spin 1/2), 3.47 eV for Zn on Se (2+), 3.01 eV for interstitial Zn (+, spin 1/2) and 4.62 eV for Zn on Se (+, spin 1/2). Where a defect costs more at a greater charge, by these energies it never takes that charge with the Fermi level in the gap. Se on Zn (2+) has 4 Se at 2.50 to 2.67 Å, where Zn had 4 Se at 2.45 Å.", "n-type limit: −0.15 eV, counted from the conduction-band bottom into the gap, and so inside the band. Only with the Fermi level there would the Zn vacancy (2−) cost nothing. In a gap this wide, the error in that edge leaves it open whether n-type doping is hindered. This is in the growth that favours n-type doping most, with chemical potentials, counted from the elements at 0 K, of 0.00 eV for Zn and −1.70 eV for Se, in equilibrium with elemental Zn.", "In that growth, with the Fermi level at the conduction-band bottom, the formation energies, in the order in which the acceptors would pin it, are 0.29 eV for the Zn vacancy (2−), 1.99 eV for the Se vacancy (2−), 3.05 eV for the Se vacancy (3−, spin 1/2), 5.26 eV for Zn on Se (4−), 4.21 eV for Zn on Se (3−, spin 1/2), 2.85 eV for Zn on Se (2−), 2.08 eV for the Zn vacancy (−, spin 1/2), 2.27 eV for the Se vacancy (−, spin 1/2), 2.52 eV for Zn on Se (−, spin 1/2), 5.34 eV for interstitial Se (2−) and 5.45 eV for interstitial Se (−, spin 1/2). Where a defect costs more at a greater charge, by these energies it never takes that charge with the Fermi level in the gap. Around the Zn vacancy (2−), its 4 nearest Se (at first 2.45 Å away) move about 0.1 Å inwards.", "HSE06 often falls short in a gap this wide. DD-RSH-CAM, a hybrid whose exact exchange follows the crystal's screening in r²SCAN, puts the band edges 3.1 eV apart, by our DFT code and without spin–orbit coupling. With its edges in place of HSE06's, the same defects would give a p-type limit of −0.17 eV and an n-type limit of 0.19 eV. In our tests on four oxides and nitrides, published n-type limits lay within about 0.2 eV of DD-RSH-CAM's, and three p-type ones between the two hybrids'.", "Se on Zn (4+) and Se on Zn (3+) are left out, since each doesn't hold that charge here, and takes electrons from the valence band or from distant atoms. Whether a defect holds a charge was tested only in PBEsol or r²SCAN, so a state that is left out might be held with the Fermi level between r²SCAN's band edge and HSE06's. The p-type limit lies beyond r²SCAN's own band edge, so such a state could pin the Fermi level sooner. A hole or an electron in a wide orbital that is made of a band's own states is taken to move with that band's edge from r²SCAN to HSE06. The formation energies above include that change, which is 0.33 eV for the Zn vacancy (−, spin 1/2)."]}, "run_times": {"this_property": ["Our DFT code, r²SCAN single point (2 atoms, 6×6×6 k-mesh): 4 s on 4 vCPUs (Intel Xeon).", "Our DFT code, HSE06 single point (2 atoms, 6×6×6 k-mesh): 4 s on 16 vCPUs (Intel Xeon).", "Our DFT code, r²SCAN single point with band energies (2 atoms, 7×7×7 k-mesh, bands at 4 k-points): 4 s on 4 vCPUs (Intel Xeon).", "Our DFT code, r²SCAN DFPT Γ-point phonons, permittivity and Born charges with their ground state (2 atoms, 7×7×7 k-mesh, 10×10×10 k-mesh for the density and further k-points of its own for the field's response): 21 s on 4 vCPUs (Intel Xeon).", "pydefect, finite-size charge corrections, 54 runs: 2 to 3 s each on 4 vCPUs, summing to 2.2 min.", "Our DFT code, r²SCAN DFPT permittivity and Born charges with their ground state (2 atoms, 7×7×7 k-mesh, 10×10×10 k-mesh for the density and further k-points of its own for the field's response): 10 s on 4 vCPUs (Intel Xeon).", "Our DFT code, RPA@r²SCAN dielectric matrix at one q-point with its ground state (2 atoms, 2×2×2 k-mesh, 408 empty bands, 150 eV screening cutoff): 2 s on 4 vCPUs (AMD EPYC).", "Our DFT code, DD-RSH-CAM single point (2 atoms, 6×6×6 k-mesh): 6 s on 16 vCPUs (AMD EPYC).", "Its runs, timed or not, include those on the perfect crystal, and any on an element, but not those behind its hull of competing phases."]}}